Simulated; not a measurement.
{"formula": "Rb5IBr4", "space_group": "Immm", "property": "spin–orbit splittings at the band edges", "method": {"name": "r²SCAN with spin–orbit coupling", "program": "dft", "known_error": "In our tests on 11 semiconductors with no atom heavier than tellurium, r²SCAN's split-off energies were typically 5% under the measured ones (in Carrier and Wei, arXiv:cond-mat/0403409), while its gaps are usually too narrow, and its spin splittings have had only one test against measurement (Sakano et al., arXiv:1205.3005)."}, "notes": ["The bands, and so the gap, were made self-consistent with spin–orbit coupling, with no atom moved.", "The crystal has an inversion, which with time reversal keeps every level twofold, so no band's spins are split.", "The remaining notes are on the crystal's structure and ground state.", "The gap of a halide in r²SCAN+rVV10 is typically 25 to 35% too narrow, by our tests.", "With spin–orbit coupling a gap in r²SCAN+rVV10 is usually too narrow, so it needn't be nearer the real one than the gap without."], "caution": "Some of these results are doubtful; see the notes after them.", "values": {"r²SCAN_gap_without_the_coupling_eV": 4.55, "r²SCAN_gap_with_the_coupling_eV": 4.31, "valence_top_at": "Γ", "conduction_bottom_at": "Γ", "valence_spin_splitting_meV": 0, "valence_spin_splitting_coefficient_α_eV_Å": 0, "conduction_spin_splitting_meV": 0, "conduction_spin_splitting_coefficient_α_eV_Å": 0}, "structure": {"cell": {"a": 4.901, "b": 6.959, "c": 24.534}, "sites": [["Rb", "2a", 0, 0, 0], ["Rb", "4i", 0, 0, 0.1981], ["Rb", "4i", 0, 0, 0.3923], ["I", "2d", 0.5, 0, 0.5], ["Br", "4j", 0.5, 0, 0.1005], ["Br", "4j", 0.5, 0, 0.2959]], "relaxed_in": "r²SCAN+rVV10", "starting_structure": "a calculated one from the Alexandria database"}, "ground_state": {"method": "r²SCAN+rVV10", "program": "dft", "energy_above_hull_meV_per_atom": 9, "magnetic_order": "none"}, "notes_on_the_results": {"notes": ["Without the coupling, the valence edge at Γ has three levels within 256 meV. With it, the second pair of levels there lies 182 meV lower than the first, and the third 611 meV lower. The closest fit to one threefold level has a split-off energy of 485 meV. That doesn't count as a value, since without the coupling another level lies only 254 meV beyond them, and may be among those pairs.", "Without the coupling, the conduction edge isn't a threefold level that lies clear of the other bands, so it gets no split-off energy."]}, "run_times": {"this_property": ["r²SCAN single point, 2 runs (10 atoms): 11 s (25 k-points) and 14 s (96 k-points) on 4 vCPUs (Intel Xeon).", "r²SCAN single point with band energies, 2 runs (10 atoms, 25 k-points): 11 s (bands at 4 k-points) and 17 s (bands at 36 k-points) on 4 vCPUs (Intel Xeon).", "r²SCAN+SOC single point with band energies (10 atoms, 25 k-points, with a search for the band edges over many further k-points): 16 s on 16 vCPUs (Intel Xeon).", "Together these used 7.8 vCPU-minutes."]}}